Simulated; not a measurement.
{"formula": "CeAgSb2", "space_group": "P4/nmm", "property": "Mössbauer parameters", "of": {"nucleus": "121Sb"}, "method": {"name": "r²SCAN+rVV10", "program": "dft", "known_error": "In our tests its isomer shifts missed 16 measured ones by 0.5 mm/s on average, and its quadrupole couplings missed 83 measured ones of various elements, three of them Sb's, by 10% in the median."}, "notes": ["The parameters are for atoms at rest. Velocities are for the γ ray of 37.13 keV. The coupling is eQVzz, for the ground level's tabulated quadrupole moment Q of −543 mb (Stone, IAEA, INDC(NDS)-0833, 2021). A site's number counts its element's sites in the structure's order.", "The hyperfine field rests on the calculated magnetic order, leaves out its orbital and dipolar parts, and isn't given as a value. At Sb in Pd₂MnSb it was 15% too large (Phys. Rev. C 13, OSTI 7362589).", "The isomer shift is against InSb, from the density at the nucleus by a straight line that is fitted to the measured shifts of 16 sites. In our tests that line put InSb itself at +0.47 mm/s, and not at zero. How well it ranks similar crystals hasn't been tested.", "Spin–orbit coupling is left out, which can move the gradients at and beside Ce and Sb. In our tests it moved some heavy elements' by next to nothing, and Bi's in Bi₂Se₃ by over half.", "The gradients are those of the magnetic state, whose order, uneven filling of the orbitals or slight distortion can give a site a gradient or an asymmetry that the structure's symmetry forbids.", "The remaining notes are on the crystal's structure and ground state.", "r²SCAN leaves the 4f electron of trivalent Ce at the Fermi level, which can make an insulator a metal. A partly filled 4f shell has several states in r²SCAN, and a calculation can end in one that is up to 0.1 eV per atom above the lowest.", "r²SCAN+rVV10 can give a metal moments that are too large, or that the real one lacks, and can choose the wrong order."], "caution": "The crystal's structure or ground state is in some doubt; see the notes after the results.", "structure": {"origin_choice": 2, "cell": {"a": 4.359, "c": 10.762}, "sites": [["Ce", "2c", 0.25, 0.25, 0.2634], ["Ag", "2a", 0.75, 0.25, 0], ["Sb", "2b", 0.75, 0.25, 0.5], ["Sb", "2c", 0.25, 0.25, 0.8263]], "relaxed_in": "r²SCAN+rVV10", "starting_structure": "a measured one from the Crystallography Open Database"}, "values": {"sites": {"Sb1": {"isomer_shift_mm_per_s": -0.99, "quadrupole_coupling_mm_per_s": 17.97, "Vzz_1e21_V_per_m2": -41.0, "asymmetry": 0.01, "Vzz_axis": "along c", "contact_hyperfine_field_T": null}, "Sb2": {"isomer_shift_mm_per_s": 0.92, "quadrupole_coupling_mm_per_s": -6.48, "Vzz_1e21_V_per_m2": 14.8, "asymmetry": 0.02, "Vzz_axis": "along c", "contact_hyperfine_field_T": null}}, "mean_isomer_shift_mm_per_s": -0.04}, "ground_state": {"method": "r²SCAN+rVV10", "program": "dft", "energy_above_hull_meV_per_atom": 0, "magnetic_order": "antiferromagnetic", "kind_of_order_is_decided_in_this_method": false}, "notes_on_the_results": {"notes": ["At Sb1 the calculation gives a contact hyperfine field of zero.", "At Sb2 the calculation gives a contact hyperfine field of size 0.7 T.", "By Löwdin's projections, Sb1's valence shell holds 1.65 s and 3.37 p electrons, of which the p orbital along the axis of Vzz holds 1.38 electrons, and the two across it 0.99 each on average; Sb2's valence shell holds 1.58 s and 3.89 p electrons, of which the p orbital along the axis of Vzz holds 1.27 electrons, and the two across it 1.31 each on average. These counts move charge from anions to cations, so they compare only between sites with like neighbours, and to about 0.03 electron. In our tests such counts followed large changes of a gradient, but not always those of about 10%. In a few test crystals an s electron was worth about −19 mm/s of shift, and a p electron +1.", "The remaining notes are on the crystal's structure and ground state.", "The magnetic order is undecided, since the states that were compared may fill their orbitals differently."]}, "run_times": {"this_property": ["r²SCAN+rVV10 single point with electric field gradients, 2 runs (16 atoms, spin-polarised): 2.1 min (216 k-points) and 4.5 min (486 k-points) on 16 vCPUs (AMD EPYC).", "r²SCAN+rVV10 single point (16 atoms, 216 k-points, spin-polarised): 2.7 min on 16 vCPUs (AMD EPYC).", "Together these used 2.5 vCPU-hours."]}}